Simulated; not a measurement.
{"formula": "Sr3Ir4In4", "space_group": "I-43m", "property": "surface energy and work function", "of": {"face": "(1 0 0)", "terminations": ["half a plane of Sr, with 2 Ir at 0.96 Å beneath it as cut", "half a plane of Sr, with 2 Ir at 0.96 Å beneath it as cut"]}, "method": {"name": "r²SCAN on a slab", "program": "dft", "known_error": "In our r²SCAN tests, work functions were 0.2 eV too low on average and up to 0.7 (37 faces of 16 crystals), and five elements' mean surface energies within 21% of measurement; compounds' are untested."}, "notes": ["The surface stress is rough: in our test on one face of a metal, it went from 0.8 to 1.9 N/m with the mesh and the thickness.", "The cut leaves half of one plane on each side, and a face that ends in a whole plane can have very different values.", "The slab's two sides end in the same planes, but their atoms may lie differently, so its energy and stress are their means, and any pair of numbers has one for each.", "The slab is bare and stoichiometric. A learned potential (PET-OMat) chose its cut and starting positions, from which r²SCAN relaxed it, with its middle held. A reconstruction may have been missed, and no other thickness was tried.", "The values leave out spin–orbit coupling."], "structure": {"cell": {"a": 8.155}, "sites": [["Sr", "6b", 0, 0.5, 0.5], ["Ir", "8c", 0.1173, 0.1173, 0.1173], ["In", "8c", 0.3003, 0.3003, 0.3003]], "relaxed_in": "r²SCAN", "starting_structure": "a calculated one from the Alexandria database", "slab": {"atoms": 66, "thickness_A": 12.2, "surface_cell": {"a": 8.15, "b": 16.31, "gamma": 90.0}}}, "values": {"mean_surface_energy_J_per_m2": 1.19, "work_function_eV": [2.51, 2.67], "mean_tensile_surface_stress_averaged_over_directions_N_per_m": 0.3, "outer_atoms_move_out_from_slab_middle_A": [{"Sr": -0.27}, {"Sr": -0.32}]}, "ground_state": {"method": "r²SCAN", "program": "dft", "energy_above_hull_meV_per_atom": 38, "magnetic_order": "none"}, "notes_on_the_results": {"notes": ["The cut breaks 18.0 Sr–In (3.36 to 3.83 Å), 9.0 Sr–Ir (3.40 Å), 7.5 Sr–Sr (4.08 Å), 6.0 Ir–In (2.75 Å) and 6.0 Ir–Ir (2.70 Å) bonds per nm², for the two new faces together.", "Another cut of this face gives 1.24 J/m², as the mean of its two sides.", "Another cut of this face gives 1.22 J/m²."]}, "run_times": {"this_property": ["The learned potential PET-OMat, first guess at the structure, which DFT may not use (11 atoms): 12 s on 4 vCPUs (AMD EPYC).", "The learned potential PET-OMat, screening and relaxations of candidate slabs, 3 runs (at most 112 atoms): from 57 s (1 face) to 4.8 min (8 faces) on 16 vCPUs, summing to 6.7 min.", "r²SCAN relaxation in a fixed cell, 7 runs (cell with vacuum): from 62 s (22 atoms, 36 k-points, 5 steps) to 12 min (66 atoms, 15 k-points, 7 steps) on 16 vCPUs (Intel Xeon), summing to 25 min.", "r²SCAN single point, 8 runs: from 52 s (33 atoms, 49 k-points, cell with vacuum) to 3.0 min (22 atoms, 448 k-points) on 16 vCPUs, summing to 15 min.", "r²SCAN single point, 3 runs (11 atoms): from 5.0 min (768 k-points) to 5.6 min (800 k-points) on 4 vCPUs (Intel Xeon), summing to 16 min.", "Together these used 14 vCPU-hours.", "These runs were for 7 cuts of its faces together."]}}